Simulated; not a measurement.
{"formula": "Li3CuCl6", "space_group": "Cmc2_1", "property": "orbital make-up of the electronic states", "method": {"name": "r²SCAN, with Löwdin's projections of the states", "program": "our DFT code", "known_error": "In our tests on 61 crystals, our DFT code and VASP agreed within 0.05 eV on a centre and 1 point on a share nine times in ten, but another choice of orbitals often changes a share by 10 to 60% of itself, and typically moves a centre by 0.1 eV, or by 0.3 for an early metal's d and 0.7 for a metal's p."}, "notes": ["Our DFT code projects the states on free atoms' orbitals, made orthogonal by Löwdin's method, and our own script averages over energy, so counts and shares are approximate.", "A shell's centre is the mean energy of the middle 80% of its filled states, over all its element's atoms, and its marks are the means around their 10% and 90% points. Its count includes its share of the bonds, so a formally empty shell has one too.", "Energies are from the valence-band top, and states are counted down to −12 eV, or −17 for Cl 3p. A shell may have gaps between its marks, so its centre is a mean and needn't be a level. Weight in a distant band can pull a mark far out, and the centre too.", "The shares of the highest filled and the lowest empty state are means over any states that are degenerate with them. Those within 0.3 eV can differ, since a flatter band nearby can outweigh that state.", "The rest of the states lies in shells that aren't named, such as most elements' outer s, or in no orbital, as between the atoms. Most metals' empty p shells aren't projected on, so their neighbours' counts and shares take in part of that weight."], "caution": "The crystal's structure or ground state is in some doubt; see the notes after the results.", "structure": {"cell": {"a": 10.168, "b": 13.722, "c": 6.746}, "sites": [["Li", "4a", 0, 0.0118, 0], ["Li", "8b", 0.2464, 0.1094, 0.4442], ["Cu", "4a", 0, 0.2805, 0.6471], ["Cl", "4a", 0, 0.1829, 0.3942], ["Cl", "4a", 0, 0.3711, 0.913], ["Cl", "8b", 0.1717, 0.0261, 0.7439], ["Cl", "8b", 0.2116, 0.2842, 0.6386]], "relaxed_in": "r²SCAN", "starting_structure": "a calculated one from the Alexandria database"}, "values": {"filled_shells": {"Cu 3d": {"electrons_per_atom": 9.2, "centre_eV": -3.3, "lower_mark_eV": -4.8, "upper_mark_eV": -1.7}, "Cl 3p": {"electrons_per_atom": 5.6, "centre_eV": -1.8, "lower_mark_eV": -4.0, "upper_mark_eV": -0.5}}, "shares_within_0.3_eV_of_the_valence_band_top_percent": {"Cl 3p": 99, "Cu 3d": 1, "the rest": 1}, "shares_within_0.3_eV_of_the_conduction_band_bottom_percent": {"Cl 3p": 69, "Cu 3d": 29, "the rest": 2}, "shares_of_the_highest_filled_state_percent": {"Cl 3p": 100}, "shares_of_the_lowest_empty_state_percent": {"Cl 3p": 67, "Cu 3d": 30, "the rest": 3}}, "ground_state": {"method": "r²SCAN", "program": "our DFT code", "energy_above_hull_meV_per_atom": 96, "magnetic_order": "none"}, "notes_on_the_results": {"notes": ["The remaining notes are on the crystal's structure and ground state.", "In r²SCAN, a gap as narrow as this crystal's is often half the real one, or less."]}, "run_times": {"this_property": ["Our DFT code, r²SCAN single point with density of states (20 atoms, 80 k-points, 441-point k-mesh for the density of states): 33 s on 16 vCPUs (AMD EPYC)."]}}